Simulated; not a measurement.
{"formula": "Ti3NiBi", "space_group": "P2_1/m", "property": "plasma frequency and Fermi velocity", "method": {"name": "r²SCAN", "program": "The DFT code and BoltzTraP2 26.3.1", "known_error": "In our tests on 28 metals, its plasma frequencies missed the measured ones by 13% in the median and were mostly too high, most of all in the magnets Fe and FeSn, at 1.7 and 2.6 times the measured."}, "notes": ["BoltzTraP2 interpolated the bands from 1152 irreducible k-points. The sums over the Fermi surface are at 300 K, without spin–orbit coupling. The plasma frequency is Drude's, unscreened. All electrons are taken to have one mean free path λ, which isn't calculated. Correlations that make electrons heavier are left out.", "These are the figures of the magnetic order that is given, and can change much with that order.", "The remaining notes are on the crystal's structure and ground state.", "r²SCAN can give a metal moments that are too large, or that the real one lacks, and can choose the wrong order."], "structure": {"cell": {"a": 7.012, "b": 3.775, "c": 7.309, "beta": 111.66}, "sites": [["Ti", "2e", 0.0027, 0.25, 0.3202], ["Ti", "2e", 0.2948, 0.25, 0.1114], ["Ti", "2e", 0.6639, 0.25, 0.5597], ["Ni", "2e", 0.9207, 0.25, 0.8999], ["Bi", "2e", 0.3393, 0.25, 0.7338]], "relaxed_in": "r²SCAN", "starting_structure": "a calculated one from the Alexandria database"}, "values": {"plasma_frequency_eV": 1.57, "rms_fermi_velocity_1e5_m_per_s": 1.73, "resistivity_times_mean_free_path_1e-16_ohm_m2": 37.7, "lowest_plasma_frequency_eV": 1.11, "highest_plasma_frequency_eV": 2.1, "resistivity_times_mean_free_path_along_best_axis_1e-16_ohm_m2": 21.8, "resistivity_times_mean_free_path_along_worst_axis_1e-16_ohm_m2": 67.3}, "ground_state": {"method": "r²SCAN", "program": "dft", "energy_above_hull_meV_per_atom": 69, "magnetic_order": "antiferromagnetic"}, "notes_on_the_results": {"notes": ["The plasma frequency is 2.10 eV along b, 1.32 at 16° from c and 1.11 at 16° from the normal to the bc plane, with a root mean square of 1.57. On their own k-mesh, these sums have 0.56 states per eV and atom at the Fermi level.", "The resistivity times λ is 21.8 × 10⁻¹⁶ Ω m² along b, 52.7 at 20° from c and 67.3 at 20° from the normal to the bc plane, with a harmonic mean of 37.7."]}, "run_times": {"this_property": ["r²SCAN single point with band energies, 10 runs (20 atoms, 252 k-points, spin-polarised): from 59 s (bands at 214 k-points) to 3.4 min (bands at 320 k-points) on 16 vCPUs, summing to 24 min.", "BoltzTraP2, band interpolation and Boltzmann transport, 4 runs (20 atoms, 28 bands): from 7 s (64 irreducible k-points) to 14 s (1,152 irreducible k-points) on 4 vCPUs (Intel Xeon), summing to 38 s.", "Together these used 6.5 vCPU-hours."]}}